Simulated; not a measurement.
{"formula": "HfSe3", "space_group": "P2_1/m", "property": "vacancy", "of": {"defect": "Hf vacancy", "ends_as": "Se on Hf's site beside a vacancy of Se", "charge": 0}, "method": {"name": "r²SCAN+rVV10 supercell, relaxed in a fixed cell", "program": "dft", "known_error": "In 25 pure metals the vacancy's energy was 0.3 eV from the measured one on average and up to 1.1 eV off, and five vacancies other than O's in compounds with a gap were 0.2 to 1.1 eV too low; no alloy or metallic compound was checked, and of magnetic compounds only two oxides, whose O vacancies were 0.3 and 0.9 eV too high."}, "notes": ["It is in a supercell of 64 atoms that repeats every 12.0 Å.", "In the compound the chemical potential of Hf is at most its element's, and wherever it is lower, the vacancy costs less by as much.", "Only the neutral defect was calculated, though in a crystal with a gap a charged one may cost less.", "The values leave out spin–orbit coupling.", "The remaining notes are on the crystal's structure and ground state.", "With spin–orbit coupling a gap in r²SCAN+rVV10 is usually too narrow, so it needn't be nearer the real one than the gap without."], "caution": "Some of these results are doubtful; see the notes after them.", "values": {"formation_energy_with_its_atom_put_in_its_element_eV": 6.23, "element_as": "hcp Hf (space group P6_3/mmc)", "change_of_net_moment_muB": 0.0}, "structure": {"cell": {"a": 5.404, "b": 3.726, "c": 9.464, "beta": 97.66}, "sites": [["Hf", "2e", 0.214, 0.25, 0.3435], ["Se", "2e", 0.047, 0.25, 0.8259], ["Se", "2e", 0.6117, 0.25, 0.8307], ["Se", "2e", 0.7372, 0.25, 0.4469]], "relaxed_in": "r²SCAN+rVV10", "starting_structure": "a calculated one from the Materials Project"}, "ground_state": {"method": "r²SCAN+rVV10", "program": "dft", "energy_above_hull_meV_per_atom": 0, "magnetic_order": "none"}, "notes_on_the_results": {"notes": ["With no atom moved, it would take 7.53 eV in a run without spin, and perhaps far less with spin.", "Relaxing moves the nearest atoms: 8 Se by between 2.32 Å inwards and 0.45 Å outwards. That counts only the distance from the site, and the whole move is up to 2.90 Å. One Se atom moves into the empty site and leaves its own, so the defect is an antisite beside a vacancy of Se. The distances that shorten by 0.4 Å or more, to under 3.6 Å, are 1 Se–Se from 5.02 to 2.57 Å, 1 Se–Se from 4.41 to 2.62 Å, 1 Se–Se from 3.78 to 2.63 Å, 1 Se–Se from 5.31 to 2.81 Å, 1 Se–Se from 3.55 to 3.15 Å and 1 Se–Se from 3.98 to 3.57 Å.", "The crystal's gap in r²SCAN+rVV10 is 0.52 eV, and the vacancy leaves no level deep in it, and no free electrons or holes.", "A learned potential (PET-OMat) gave DFT its first guess. It also pushed the atoms around this vacancy to look for other minima, and the lowest that it reached in that way led DFT to a higher form. Ten further starting structures for DFT had a new bond or two between the vacancy's anions, or one anion moved into the empty site. One of the second kind gave the lowest form. Also relaxed: the same site from a starting structure with an anion in the empty site, 0.02 eV higher (its largest move is Se's 2.89 Å and its shortest new contact is Se–Se at 2.56 Å); the same site from a pushed guess, 0.54 eV higher (its largest move is Se's 1.64 Å and its shortest new contact is Se–Se at 2.47 Å); the same site from its first guess, 0.93 eV higher (its largest move is Se's 0.44 Å, its shortest new contact is Se–Se at 3.16 Å and its highest filled level lies about 0.1 eV above the valence band); the same site from a starting structure with bonded anions, 1.20 eV higher; the same site from a starting structure with an anion in the empty site, 1.35 eV higher; the same site from a starting structure with bonded anions, 1.41 eV higher.", "The remaining notes are on the crystal's structure and ground state.", "At its size, the gap in r²SCAN+rVV10 is typically 20 to 40% too narrow, by our tests, and can be under half the real one."]}, "run_times": {"this_property": ["The learned potential PET-OMat, relaxations of a supercell with a vacancy (63 atoms, 1 defect position): 65 s on 16 vCPUs (AMD EPYC).", "r²SCAN+rVV10 relaxation in a fixed cell, 2 runs (63 atoms, 2×2×2 k-mesh): 80 s (6 steps) and 2.2 min (9 steps) on 16 vCPUs (AMD EPYC).", "r²SCAN+rVV10 single point, 4 runs (63 atoms, 2×2×2 k-mesh, spin-polarised): 79 s to 2.4 min each on 16 vCPUs (AMD EPYC), summing to 7.5 min.", "r²SCAN+rVV10 single point, 2 runs (8 atoms): 16 s (64 k-points) and 30 s (216 k-points) on 4 vCPUs (AMD EPYC).", "r²SCAN+rVV10 relaxation in a fixed cell, 18 runs (2×2×2 k-mesh): from 71 s (64 atoms, 5 steps) to 9.1 min (63 atoms, spin-polarised, 9 steps) on 16 vCPUs (AMD EPYC), summing to 63 min.", "r²SCAN+rVV10 single point, 26 runs (63 atoms): from 38 s (2×2×2 k-mesh) to 3.3 min (2×2×2 k-mesh, spin-polarised) on 16 vCPUs (AMD EPYC), summing to 52 min.", "Together these used 34 vCPU-hours.", "Its runs, timed or not, include those on the perfect crystal, but not any shared ones behind its element's energy."]}}